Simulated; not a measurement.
{"series": "Cl on N's site in different crystals", "what_changes": "the host, in order of its band gap", "about": "These values are gathered from the members' own records, and the series may have further members that aren't given here. A pair of members is compared in the methods that have both. The methods disagree on it if two put it in opposite orders, each by more than any stated margin, and it's otherwise too close to tell if one is within that margin. Signs are counted likewise. A percentage is null where the mean size is within the margin. Agreement between methods doesn't show that they're right.", "quantities": [{"quantity": "the donor level, at which it stops being positive, in eV below the conduction-band bottom", "methods_and_checks": ["Each member is one guest atom in a supercell at one k-point, corrected for the cell's size, and usually by a larger cell in r²SCAN, which in narrow gaps has four. With VASP its structures were searched for in PBEsol and relaxed in r²SCAN, with rVV10 where that is named. The hybrids HSE06 and DD-RSH-CAM, in our DFT code, start mainly from those and from each other's, and r²SCAN's levels are set against HSE06's band edges, so the three aren't independent. Spin–orbit coupling is left out. Where an element has several sites, members may be on different ones. A value that isn't settled is left out, and the members' own records have further doubts. On 104 measured levels r²SCAN was 14% of the gap off on average, which passed our mark. It missed on 3d metals on a site and in Ge. On 105 measured levels HSE06 was 13% of the gap off on average, which passed our mark. It missed on 3d metals on a site, on interstitials and in Ge. On 98 measured levels DD-RSH-CAM was 16% of the gap off on average, which passed our mark. It missed on 3d metals on a site, on interstitials, in Ge, on single acceptors, on interstitial hydrogen and on 3d metals. The tests of the method as it's run here weren't blind: the calculation, and our rules for which values count, were refined after results on those cases had been seen, though nothing was fitted to them. In earlier blind tests against measurement, all three passed our mark on hydrogen and missed it on single donors, and r²SCAN passed it on 3d metals and missed it on single acceptors. A level in the gap is never negative, so the tally of signs says nothing here."], "members": [{"member": "InN (P6_3mc)", "note": "A hydrogen-like model gives it in each method.", "r²SCAN": 0.01, "HSE06": 0.0, "DD-RSH-CAM": 0.0}, {"member": "Ta3N5 (Cmcm)", "note": "A hydrogen-like model gives it in each method.", "r²SCAN": 0.0, "HSE06": 0.0, "DD-RSH-CAM": 0.0}, {"member": "GaN (P6_3mc)", "note": "A hydrogen-like model gives it in each method.", "r²SCAN": 0.03, "HSE06": 0.03, "DD-RSH-CAM": 0.03}, {"member": "YAl3N4 (Cm)", "note": "It is (+2/0) in DD-RSH-CAM. None is counted, though there may be one, in r²SCAN. It isn't settled in HSE06.", "DD-RSH-CAM": 0.09}, {"member": "InAl7N8 (Cm)", "note": "None is counted, though there may be one, in r²SCAN. It isn't settled in HSE06 and DD-RSH-CAM."}, {"member": "GaAl7N8 (Cm)", "r²SCAN": 0.56, "HSE06": 0.66, "DD-RSH-CAM": 0.75}, {"member": "ScAl7N8 (Cm)", "note": "It is (+2/0) in HSE06 and DD-RSH-CAM. It isn't settled in r²SCAN.", "HSE06": 0.6, "DD-RSH-CAM": 0.67}, {"member": "BN (P6_3/mmc)", "r²SCAN+rVV10": 3.4, "HSE06": 3.32, "DD-RSH-CAM": 3.63}, {"member": "Si2CN4 (Aea2)", "note": "It is (+2/0) in each method.", "r²SCAN": 5.31, "HSE06": 5.34, "DD-RSH-CAM": 6.17}, {"member": "BN (F-43m)", "r²SCAN": 0.61, "HSE06": 0.73, "DD-RSH-CAM": 0.95}, {"member": "Si2ON2 (Cmc2_1)", "note": "It is (+2/0) in each method.", "r²SCAN": 3.82, "HSE06": 3.83, "DD-RSH-CAM": 4.34}], "agreement": {"margin": 0.05, "all methods": {"on_each_member's_sign": {"agree": 6, "disagree": 0, "too_close_to_tell": 3}, "on_each_pair's_order": {"agree": 32, "disagree": 0, "too_close_to_tell": 4}}, "HSE06 against DD-RSH-CAM": {"on_each_member's_sign": {"agree": 6, "disagree": 0, "too_close_to_tell": 3}, "on_each_pair's_order": {"agree": 33, "disagree": 0, "too_close_to_tell": 3}, "mean_difference": -0.226, "mean_absolute_difference_as_percent_of_the_mean_size": 12.3, "mean_absolute_difference_in_changes_between_members_as_percent_of_their_mean_size": 12.4}, "r²SCAN against DD-RSH-CAM": {"on_each_member's_sign": {"agree": 4, "disagree": 0, "too_close_to_tell": 3}, "on_each_pair's_order": {"agree": 17, "disagree": 0, "too_close_to_tell": 4}, "mean_difference": -0.271, "mean_absolute_difference_as_percent_of_the_mean_size": 15.7, "mean_absolute_difference_in_changes_between_members_as_percent_of_their_mean_size": 14.2}}}, {"quantity": "the acceptor level, at which it turns negative, in eV above the valence-band top", "methods_and_checks": ["Each member is one guest atom in a supercell at one k-point, corrected for the cell's size, and usually by a larger cell in r²SCAN, which in narrow gaps has four. With VASP its structures were searched for in PBEsol and relaxed in r²SCAN, with rVV10 where that is named. The hybrids HSE06 and DD-RSH-CAM, in our DFT code, start mainly from those and from each other's, and r²SCAN's levels are set against HSE06's band edges, so the three aren't independent. Spin–orbit coupling is left out. Where an element has several sites, members may be on different ones. A value that isn't settled is left out, and the members' own records have further doubts. On 104 measured levels r²SCAN was 14% of the gap off on average, which passed our mark. It missed on 3d metals on a site and in Ge. On 105 measured levels HSE06 was 13% of the gap off on average, which passed our mark. It missed on 3d metals on a site, on interstitials and in Ge. On 98 measured levels DD-RSH-CAM was 16% of the gap off on average, which passed our mark. It missed on 3d metals on a site, on interstitials, in Ge, on single acceptors, on interstitial hydrogen and on 3d metals. The tests of the method as it's run here weren't blind: the calculation, and our rules for which values count, were refined after results on those cases had been seen, though nothing was fitted to them. In earlier blind tests against measurement, all three passed our mark on hydrogen and missed it on single donors, and r²SCAN passed it on 3d metals and missed it on single acceptors. A level in the gap is never negative, so the tally of signs says nothing here."], "members": [{"member": "InN (P6_3mc)", "note": "None is counted, though there may be one, in each method."}, {"member": "Ta3N5 (Cmcm)", "note": "None is counted, though there may be one, in each method."}, {"member": "GaN (P6_3mc)", "note": "None is counted, though there may be one, in each method."}, {"member": "YAl3N4 (Cm)", "note": "None is counted, though there may be one, in r²SCAN and DD-RSH-CAM. It isn't settled in HSE06."}, {"member": "InAl7N8 (Cm)", "note": "None is counted, though there may be one, in r²SCAN. It isn't settled in HSE06 and DD-RSH-CAM."}, {"member": "GaAl7N8 (Cm)", "note": "None was found in each method."}, {"member": "ScAl7N8 (Cm)", "r²SCAN": 5.21, "HSE06": 5.22, "DD-RSH-CAM": 5.8}, {"member": "BN (P6_3/mmc)", "note": "It is (0/−2) in each method.", "r²SCAN+rVV10": 4.94, "HSE06": 4.98, "DD-RSH-CAM": 5.8}, {"member": "Si2CN4 (Aea2)", "note": "None is counted, though there may be one, in each method."}, {"member": "BN (F-43m)", "r²SCAN": 5.62, "HSE06": 5.51, "DD-RSH-CAM": 6.01}, {"member": "Si2ON2 (Cmc2_1)", "r²SCAN": 4.1, "HSE06": 4.16, "DD-RSH-CAM": 5.37}], "agreement": {"margin": 0.05, "all methods": {"on_each_member's_sign": {"agree": 4, "disagree": 0}, "on_each_pair's_order": {"agree": 5, "disagree": 0, "too_close_to_tell": 1}}, "DD-RSH-CAM against HSE06": {"on_each_member's_sign": {"agree": 4, "disagree": 0}, "on_each_pair's_order": {"agree": 5, "disagree": 0, "too_close_to_tell": 1}, "mean_difference": 0.777, "mean_absolute_difference_as_percent_of_the_mean_size": 15.7, "mean_absolute_difference_in_changes_between_members_as_percent_of_their_mean_size": 55.2}, "r²SCAN against HSE06": {"on_each_member's_sign": {"agree": 3, "disagree": 0}, "on_each_pair's_order": {"agree": 3, "disagree": 0}, "mean_difference": 0.0133, "mean_absolute_difference_as_percent_of_the_mean_size": 1.2, "mean_absolute_difference_in_changes_between_members_as_percent_of_their_mean_size": 12.6}}}, {"quantity": "formation energy from the elements at 0 K, with the Fermi level in mid-gap, in eV", "methods_and_checks": ["The guest comes from its element at 0 K, and any atom that it replaces returns to its own, so no compound limits their chemical potentials. The Fermi level is in the middle of HSE06's gap, and each method has its own lowest charge there. The elements have r²SCAN's structures and magnetic orders in each method, but for weak moments and moves worth under 0.05 eV, and any change that r²SCAN found in a larger supercell is added in each. Unless it's noted otherwise, the r²SCAN and rev-vdW-DF2 values are VASP's, shifted by our DFT code's difference from it on single points in r²SCAN. The HSE06 value comes from the same code and supercells as its levels, with no dispersion forces. The rev-vdW-DF2 value comes from single points in VASP on r²SCAN's structures and spins, at each charge within 0.5 eV of the lowest in r²SCAN. HSE06's and rev-vdW-DF2's formation energies haven't been checked against measurements."], "members": [{"member": "InN (P6_3mc)", "note": "The shift of VASP's values is 0.23 eV downwards.", "r²SCAN": -2.39, "HSE06": -2.42, "rev-vdW-DF2": -2.2}, {"member": "Ta3N5 (Cmcm)", "note": "The shift of VASP's values is 0.21 eV downwards.", "r²SCAN": -0.37, "HSE06": -0.52, "rev-vdW-DF2": -0.29}, {"member": "GaN (P6_3mc)", "note": "The shift of VASP's values is 0.26 eV downwards.", "r²SCAN": 1.36, "HSE06": 1.38, "rev-vdW-DF2": 1.42}, {"member": "YAl3N4 (Cm)", "r²SCAN": -0.73, "HSE06": -0.81, "rev-vdW-DF2": -0.35}, {"member": "InAl7N8 (Cm)", "r²SCAN": 1.66, "HSE06": 1.68, "rev-vdW-DF2": 1.84}, {"member": "Al7BN8 (Cm)", "r²SCAN": 2.67, "HSE06": 2.66, "rev-vdW-DF2": 2.78}, {"member": "GaAl7N8 (Cm)", "r²SCAN": 3.29, "HSE06": 3.35, "rev-vdW-DF2": 3.33}, {"member": "ScAl7N8 (Cm)", "r²SCAN": 2.05, "HSE06": 2.01, "rev-vdW-DF2": 2.25}, {"member": "BN (P6_3/mmc)", "r²SCAN+rVV10": 7.15, "HSE06": 7.61, "rev-vdW-DF2": 6.71}, {"member": "AlN (P6_3mc)", "r²SCAN": 3.63, "HSE06": 3.66, "rev-vdW-DF2": 3.68}, {"member": "Si2CN4 (Aea2)", "r²SCAN": 1.17, "HSE06": 1.29, "rev-vdW-DF2": 1.04}, {"member": "BN (F-43m)", "r²SCAN": 9.12, "HSE06": 9.24, "rev-vdW-DF2": 9.14}, {"member": "Si2ON2 (Cmc2_1)", "r²SCAN": 5.49, "HSE06": 5.5, "rev-vdW-DF2": 4.93}], "agreement": {"margin": 0.1, "all methods": {"on_each_member's_sign": {"agree": 13, "disagree": 0}, "on_each_pair's_order": {"agree": 76, "disagree": 0, "too_close_to_tell": 2}}, "rev-vdW-DF2 against HSE06": {"on_each_member's_sign": {"agree": 13, "disagree": 0}, "on_each_pair's_order": {"agree": 76, "disagree": 0, "too_close_to_tell": 2}, "mean_difference": -0.0269, "mean_absolute_difference_as_percent_of_the_mean_size": 7.9, "mean_absolute_difference_in_changes_between_members_as_percent_of_their_mean_size": 10.5}, "r²SCAN against HSE06": {"on_each_member's_sign": {"agree": 12, "disagree": 0}, "on_each_pair's_order": {"agree": 65, "disagree": 0, "too_close_to_tell": 1}, "mean_difference": -0.00583, "mean_absolute_difference_as_percent_of_the_mean_size": 2.0, "mean_absolute_difference_in_changes_between_members_as_percent_of_their_mean_size": 2.6}}}]}